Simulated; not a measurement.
{"material": "amorphous SiO₂/largely crystalline HfO₂ with an oxide layer of Lu, at 3.6×10¹⁴ cations/cm²", "family": "thinner and thicker dipole layers between amorphous silica and largely crystalline hafnia", "design": {"dopant": "Lu", "codopant": null, "share": 50, "cations": 4}, "added_cations_1e14_per_cm2": {"Lu": 3.63}, "method": "Learned potentials made this structure. NEP89 quenched the two films, and PET-MAD relaxed them, and then, with every mass set to 25 u, melted the middle of the stack at 5000 K, held it at 3200 K for 4.5 ps, cooled it to 1400 K in 9 ps and then to 100 K, and relaxed it. r²SCAN at 500 eV (PAW, Γ point, dipole correction) then relaxed it for up to 12 steps, towards 0.12 eV/Å. Atoms tagged 0 stayed where the potentials put them, and those tagged 2 moved as one body. The undoped stacks' and crystalline oxides' values were calculated beforehand in the DFT code, with the same PAW files. A threshold shift is the vacuum step of a blank, which is the same stack with a layer of HfO₂, less this stack's. The blank's layer has as many cations as this one. What HSE06 adds to the blank is taken from a blank with eight. No cell was tested for whether bonds still join the silica to the hafnia.", "check_against_measurements": "At this dose the method failed its check. With La, Al and Y, mean shifts from the blank were 0.165 V off, where predicting no shift gives 0.166, though the three came out in the measured order. From the stack with no layer, which wasn't the check's zero, they were 0.05 V off. The measured values were interpolated or scaled from other doses, and the other elements and quantities are unchecked at this one. No measured shift was compared for Lu.", "limits": "There is no silicon channel, gate metal or fixed charge, and the layer was put at the interface by hand. The potentials have no explicit long-range electrostatics. PET-MAD's energies favour large dipoles more than r²SCAN's do, so it probably exaggerates differences between layers. The slab's free faces can set its gap. The melt's height is fixed by an assumed volume for each oxide, which the added thickness mostly repeats.", "note": "This is one small glass. Its step scatters from glass to glass by 0.6 to 1.2 V, depending on the layer, so only the mean of many is a prediction. A state's shares are as the DFT code divides it among the atoms, and another division would give other shares.", "zero_of_the_shifts": "The blank only adds HfO₂ to HfO₂, which should shift nothing, yet its vacuum step lies 0.21 ± 0.05 V from that of the stack with no layer, for an unknown cause. So the zero of these shifts is unsure by about that much, and those from the blank were mostly more negative than the measured ones. This layer's mean shift is negative from the blank and positive from the stack with no layer, so the calculation doesn't show which way it moves a threshold.", "threshold_shift_of_all_cells_V": {"mean": -0.047, "standard_error": 0.087, "cells": 128, "mean_from_the_stack_with_no_layer": 0.166}, "r2SCAN": {"vacuum_step_hafnia_less_silica_eV": -2.366, "slab_gap_eV": 4.054, "highest_filled_state_shares": {"O": 0.94, "Si": 0.03, "Hf": 0.0, "Lu": 0.03}, "lowest_empty_state_shares": {"O": 0.4, "Si": 0.0, "Hf": 0.6, "Lu": 0.0}, "threshold_shift_V": 0.634, "largest_force_left_eV_per_angstrom": 0.082, "dopants": {"Lu": {"effective_coordination_number": 4.6, "oxygen_bond_angstrom": 2.175, "share_of_its_oxygens_on_Si": 0.53, "share_of_its_oxygens_on_Hf": 0.68}}, "Si_O_Si_bridges": 40, "oxygens_on_one_Si": 16, "O_O_bonds": 0}, "structure_from_the_learned_potentials": {"cell_angstrom": [10.5, 10.5, 28.0], "elements": "O O O O Si O O Si Si Si O O Si O O O O Si Si O O O O O Si Si O Si O O O O O Si Si Si O Si Si Si Si O O O O O O Si O O O O O O O O O O Si Si Si O O Si O O Si O O O Si O O O O O Hf O O Hf O O O O Hf O O O O O O O Hf O Hf O Hf O O Hf O O Hf Hf Hf Hf O Hf Hf O O Hf O O Hf O O O O O O Hf Hf O Hf O O O O O Hf Hf Hf O O Hf O Hf O O Hf O O O O O O O Lu Lu Lu Lu O O", "tags": "1011010000011000100100010110010101111111100011011001010111101110100100012111122221221221111122111222111211122112121221212111211212122222122112221111111111", "positions_angstrom": [[2.122, 6.557, 10.77], [8.428, 9.501, 7.622], [1.253, 2.414, 9.806], [10.169, 6.32, 12.642], [6.46, 1.243, 6.146], [6.108, 8.371, 14.907], [7.334, 5.438, 5.863], [0.918, 10.482, 6.66], [5.293, 10.36, 8.391], [8.407, 6.592, 6.321], [3.147, 2.494, 6.229], [8.591, 6.306, 16.939], [7.343, 7.839, 11.446], [2.041, 4.934, 6.199], [6.105, 4.55, 8.113], [6.341, 0.931, 7.738], [5.238, 0.076, 9.99], [0.314, 2.493, 8.473], [7.405, 8.448, 8.318], [1.361, 10.37, 10.393], [0.814, 1.424, 7.382], [8.409, 8.034, 5.491], [5.873, 8.886, 7.929], [4.763, 5.157, 10.369], [0.693, 5.272, 7.067], [5.193, 1.938, 13.797], [5.427, 1.392, 12.274], [3.574, 0.929, 6.274], [9.287, 2.164, 8.866], [5.211, 2.684, 9.875], [3.861, 0.274, 7.75], [3.055, 2.257, 16.736], [2.281, 0.068, 5.762], [0.369, 9.486, 9.419], [2.133, 9.293, 15.283], [9.261, 5.458, 11.612], [6.807, 5.946, 14.173], [0.816, 6.507, 9.846], [8.924, 1.189, 10.124], [3.369, 5.654, 15.063], [2.208, 1.516, 13.91], [7.872, 6.982, 7.813], [10.147, 10.115, 5.712], [5.003, 0.852, 5.476], [7.749, 3.734, 16.375], [0.138, 7.987, 9.909], [0.218, 3.897, 7.732], [5.804, 1.435, 10.703], [1.787, 1.664, 12.354], [9.927, 5.966, 6.296], [1.153, 6.205, 8.294], [7.938, 8.834, 12.538], [7.592, 0.254, 5.486], [0.853, 4.28, 18.1], [3.555, 4.084, 8.24], [7.42, 1.364, 10.607], [3.607, 2.342, 13.896], [7.941, 6.358, 11.307], [0.998, 1.342, 11.018], [6.264, 4.364, 6.481], [5.847, 7.2, 13.843], [9.438, 10.223, 9.673], [10.195, 5.407, 10.272], [4.898, 4.13, 9.153], [9.907, 1.478, 11.41], [6.743, 2.852, 6.031], [3.355, 4.049, 6.614], [8.852, 4.019, 12.167], [0.94, 9.397, 7.864], [4.732, 4.597, 5.926], [8.635, 9.6, 6.013], [7.295, 8.444, 9.946], [4.667, 9.624, 20.709], [4.291, 4.392, 15.376], [0.928, 0.877, 18.12], [5.784, 9.948, 17.384], [6.218, 4.638, 15.523], [7.436, 0.877, 22.468], [2.138, 9.622, 20.502], [0.896, 2.624, 22.091], [7.435, 7.88, 22.48], [9.562, 7.91, 15.001], [7.435, 4.373, 22.475], [4.992, 4.378, 22.517], [4.625, 1.052, 16.884], [4.992, 7.872, 22.52], [4.671, 2.626, 20.704], [8.679, 7.92, 18.838], [8.314, 0.838, 18.912], [9.565, 2.485, 17.21], [3.232, 4.437, 18.867], [3.242, 9.493, 16.542], [6.14, 2.624, 22.097], [9.914, 9.623, 20.712], [0.399, 6.411, 14.401], [2.514, 10.438, 14.222], [9.722, 4.578, 16.86], [4.994, 0.876, 22.52], [7.387, 6.133, 20.519], [6.139, 9.624, 22.1], [1.871, 7.915, 14.561], [3.372, 7.842, 18.796], [10.217, 0.91, 16.232], [0.89, 6.124, 22.093], [2.118, 2.677, 18.363], [7.395, 9.573, 18.433], [5.878, 5.901, 17.097], [3.552, 7.874, 20.988], [6.135, 6.125, 22.1], [9.875, 4.538, 14.884], [0.815, 9.588, 16.262], [8.8, 7.876, 21.002], [6.189, 7.896, 18.714], [7.385, 9.626, 20.515], [7.294, 6.275, 18.449], [4.669, 6.126, 20.7], [10.248, 4.378, 22.522], [8.425, 4.452, 18.844], [2.189, 7.877, 22.466], [5.89, 2.308, 17.688], [9.916, 6.128, 20.707], [2.079, 6.095, 18.248], [7.714, 2.623, 18.262], [3.448, 0.75, 18.834], [3.555, 4.375, 20.985], [3.2, 6.425, 16.509], [8.865, 0.925, 14.709], [2.142, 2.627, 20.502], [0.582, 6.236, 16.598], [2.189, 4.371, 22.46], [2.038, 9.692, 18.368], [3.557, 0.874, 20.986], [8.803, 4.376, 21.0], [10.249, 0.876, 22.52], [9.918, 2.628, 20.708], [0.894, 9.622, 22.092], [0.894, 7.977, 18.418], [8.806, 0.876, 20.997], [2.189, 0.872, 22.456], [6.369, 3.082, 14.033], [9.88, 7.934, 17.041], [2.139, 6.131, 20.507], [10.246, 7.872, 22.524], [7.391, 2.63, 20.514], [5.779, 7.51, 12.186], [4.287, 6.618, 13.983], [2.116, 5.308, 14.146], [5.392, 0.888, 15.013], [8.06, 9.378, 14.532], [4.803, 7.932, 17.128], [8.644, 3.004, 13.918], [3.83, 6.261, 11.727], [8.724, 9.687, 16.828], [0.966, 1.836, 14.924]]}, "structure_after_r2SCAN": {"cell_angstrom": [10.5, 10.5, 28.0], "elements": "O O O O Si O O Si Si Si O O Si O O O O Si Si O O O O O Si Si O Si O O O O O Si Si Si O Si Si Si Si O O O O O O Si O O O O O O O O O O Si Si Si O O Si O O Si O O O Si O O O O O Hf O O Hf O O O O Hf O O O O O O O Hf O Hf O Hf O O Hf O O Hf Hf Hf Hf O Hf Hf O O Hf O O Hf O O O O O O Hf Hf O Hf O O O O O Hf Hf Hf O O Hf O Hf O O Hf O O O O O O O Lu Lu Lu Lu O O", "tags": "1011010000011000100100010110010101111111100011011001010111101110100100012111122221221221111122111222111211122112121221212111211212122222122112221111111111", "positions_angstrom": [[2.266, 6.617, 10.742], [8.428, 9.501, 7.622], [1.284, 2.424, 9.774], [10.306, 6.368, 12.55], [6.46, 1.243, 6.146], [6.676, 8.316, 14.88], [7.334, 5.438, 5.863], [0.918, 10.482, 6.66], [5.293, 10.36, 8.391], [8.407, 6.592, 6.321], [3.147, 2.494, 6.229], [9.066, 6.389, 16.732], [7.589, 7.84, 11.369], [2.041, 4.934, 6.199], [6.105, 4.55, 8.113], [6.341, 0.931, 7.738], [5.247, 0.063, 9.983], [0.314, 2.493, 8.473], [7.405, 8.448, 8.318], [1.432, 10.368, 10.398], [0.814, 1.424, 7.382], [8.409, 8.034, 5.491], [5.873, 8.886, 7.929], [4.774, 5.139, 10.395], [0.693, 5.272, 7.067], [5.407, 1.943, 13.68], [5.559, 1.344, 12.201], [3.574, 0.929, 6.274], [9.287, 2.164, 8.866], [5.242, 2.678, 9.845], [3.861, 0.274, 7.75], [3.471, 2.36, 16.574], [2.281, 0.068, 5.762], [0.433, 9.475, 9.431], [2.563, 9.376, 15.082], [9.422, 5.453, 11.54], [7.055, 5.792, 14.171], [0.939, 6.516, 9.847], [8.984, 1.169, 10.115], [3.739, 5.807, 14.888], [2.486, 1.598, 13.766], [7.872, 6.982, 7.813], [10.147, 10.115, 5.712], [5.003, 0.852, 5.476], [8.32, 3.806, 16.046], [0.224, 7.979, 9.951], [0.218, 3.897, 7.732], [5.868, 1.424, 10.628], [1.914, 1.764, 12.268], [9.927, 5.966, 6.296], [1.153, 6.205, 8.294], [8.316, 8.809, 12.406], [7.592, 0.254, 5.486], [1.31, 4.415, 17.925], [3.555, 4.084, 8.24], [7.474, 1.317, 10.555], [3.854, 2.459, 13.748], [8.147, 6.358, 11.131], [1.075, 1.355, 10.982], [6.264, 4.364, 6.481], [6.286, 7.159, 13.814], [9.508, 10.21, 9.671], [10.42, 5.328, 10.276], [4.898, 4.13, 9.153], [9.982, 1.47, 11.401], [6.743, 2.852, 6.031], [3.355, 4.049, 6.614], [8.977, 4.046, 12.122], [0.94, 9.397, 7.864], [4.732, 4.597, 5.926], [8.635, 9.6, 6.013], [7.356, 8.502, 9.93], [5.168, 9.718, 20.485], [4.537, 4.48, 15.215], [1.386, 0.928, 17.994], [6.256, 10.124, 17.246], [6.461, 4.462, 15.536], [7.937, 0.971, 22.244], [2.64, 9.716, 20.278], [1.397, 2.718, 21.867], [7.937, 7.974, 22.256], [10.039, 8.013, 14.817], [7.937, 4.467, 22.25], [5.494, 4.472, 22.293], [5.052, 1.182, 16.757], [5.494, 7.966, 22.296], [5.173, 2.72, 20.48], [9.171, 8.003, 18.64], [8.745, 0.957, 18.667], [10.075, 2.597, 17.09], [3.701, 4.514, 18.656], [3.704, 9.549, 16.312], [6.642, 2.719, 21.873], [10.416, 9.717, 20.487], [0.794, 6.499, 14.16], [2.846, 10.524, 14.004], [10.212, 4.677, 16.618], [5.495, 0.97, 22.296], [7.888, 6.227, 20.295], [6.641, 9.718, 21.876], [2.276, 8.01, 14.348], [3.872, 7.964, 18.596], [10.61, 0.941, 16.143], [1.392, 6.219, 21.869], [2.493, 2.764, 18.167], [7.876, 9.657, 18.224], [6.299, 5.87, 17.001], [4.054, 7.968, 20.764], [6.637, 6.219, 21.876], [10.45, 4.595, 14.672], [1.286, 9.663, 16.121], [9.301, 7.97, 20.778], [6.684, 7.989, 18.446], [7.887, 9.72, 20.291], [7.767, 6.35, 18.232], [5.171, 6.22, 20.476], [10.75, 4.472, 22.298], [8.881, 4.527, 18.614], [2.69, 7.972, 22.242], [6.347, 2.648, 17.2], [10.417, 6.222, 20.483], [2.546, 6.17, 18.067], [8.188, 2.738, 17.986], [3.943, 0.835, 18.623], [4.057, 4.47, 20.761], [3.598, 6.546, 16.349], [9.236, 0.997, 14.641], [2.644, 2.721, 20.278], [1.052, 6.325, 16.359], [2.691, 4.465, 22.236], [2.533, 9.737, 18.155], [4.059, 0.969, 20.762], [9.305, 4.47, 20.776], [10.75, 0.97, 22.296], [10.42, 2.722, 20.484], [1.396, 9.716, 21.868], [1.376, 8.041, 18.238], [9.308, 0.97, 20.773], [2.69, 0.966, 22.232], [6.616, 3.019, 13.976], [10.368, 7.996, 16.852], [2.641, 6.225, 20.283], [10.748, 7.967, 22.3], [7.893, 2.724, 20.289], [6.132, 7.505, 12.195], [4.685, 6.852, 14.02], [2.616, 5.525, 13.75], [5.569, 0.856, 14.862], [8.512, 9.435, 14.352], [5.289, 8.015, 16.873], [8.962, 3.07, 13.898], [3.918, 6.285, 11.798], [9.2, 9.743, 16.648], [1.328, 1.888, 14.873]]}, "run_times": ["melt and quench of 2 cells with the learned potential PET-MAD, 64 runs (154 atoms): 1,735 to 4,875 s each on 4 vCPUs (AMD EPYC, Intel Xeon).", "r²SCAN relaxation, 128 runs (154 atoms): 93 to 988 s each on 16 vCPUs (AMD EPYC, Intel Xeon).", "HSE06 single point, 4 runs (154 atoms): 385 to 633 s each on 16 vCPUs (AMD EPYC, Intel Xeon)."]}